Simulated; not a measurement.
{"formula": "Ba7B4S13", "space_group": "C2/c", "property": "surface energy and band edges", "of": {"face": "(1 1 0)", "termination": "S, with B (out of BaB) at 0.91 Å, S at 1.31 Å, half a plane of Ba2S2 at 1.52 Å, Ba (out of BaB) at 2.17 Å, Ba at 2.53 Å and S at 3.20 Å beneath it as cut"}, "method": {"name": "r²SCAN+rVV10 on a slab", "program": "dft"}, "notes": ["The cut isn't flat, but goes round some atoms.", "The cut breaks 16.7 Ba–S (3.12 to 3.43 Å) bonds per nm², for the two new faces together.", "The slab is bare and stoichiometric. A learned potential (PET-OMat) chose its cut and starting positions, from which r²SCAN+rVV10 relaxed it, with its middle held.", "The remaining notes are on the crystal's structure and ground state.", "The gap in r²SCAN+rVV10 is typically 20 to 30% too narrow, by our tests."], "caution": "Some of these results are doubtful; see the notes after them.", "structure": {"cell": {"a": 10.143, "b": 23.911, "c": 10.147, "beta": 90.16}, "sites": [["Ba", "4e", 0, 0.0021, 0.25], ["Ba", "4e", 0, 0.5095, 0.25], ["Ba", "4e", 0, 0.832, 0.25], ["Ba", "8f", 0.1058, 0.3278, 0.0304], ["Ba", "8f", 0.2201, 0.1749, 0.356], ["B", "8f", 0.0992, 0.1167, 0.0676], ["B", "8f", 0.1801, 0.3881, 0.3498], ["S", "4e", 0, 0.7044, 0.25], ["S", "8f", 0.0448, 0.0818, 0.4986], ["S", "8f", 0.0979, 0.1941, 0.0614], ["S", "8f", 0.101, 0.4245, 0.4854], ["S", "8f", 0.1874, 0.3104, 0.347], ["S", "8f", 0.2345, 0.08, 0.1472], ["S", "8f", 0.2426, 0.4234, 0.2053]], "relaxed_in": "r²SCAN+rVV10", "starting_structure": "a measured one from the Crystallography Open Database", "slab": {"atoms": 144, "thickness_A": 28.0, "surface_cell": {"a": 10.15, "b": 12.99, "gamma": 90.1}}}, "values": {"surface_energy_J_per_m2": null, "ionisation_energy_eV": null, "electron_affinity_eV": null}, "ground_state": {"method": "r²SCAN+rVV10", "program": "dft", "energy_above_hull_meV_per_atom": 0, "magnetic_order": "none"}, "notes_on_the_results": {"notes": ["More than 3.5 Å below the face, neighbouring atoms move 0.5 Å against each other as the slab relaxes, so it may no longer be a piece of this crystal. So its figures are unreliable, and none is given as a value."], "on_the_method": {"known_error": "None applies, since it gives no value."}}, "run_times": {"this_property": ["The learned potential PET-OMat, first guess at the structure, which DFT may not use (48 atoms): 19 s on 4 vCPUs (AMD EPYC).", "The learned potential PET-OMat, screening and relaxations of candidate slabs, 4 runs: from 2.2 min (at most 128 atoms, 1 face) to 9.5 min (at most 128 atoms, 10 faces) on 16 vCPUs (AMD EPYC), summing to 21 min.", "r²SCAN+rVV10 relaxation in a fixed cell, 8 runs (4 k-points, cell with vacuum): from 27 s (48 atoms, 5 steps) to 3.4 min (144 atoms, 6 steps) on 16 vCPUs (AMD EPYC), summing to 13 min.", "r²SCAN+rVV10 single point, 14 runs: from 11 s (48 atoms, 12 k-points) to 1.8 min (144 atoms, 4 k-points, cell with vacuum) on 16 vCPUs (AMD EPYC), summing to 10 min.", "r²SCAN+rVV10 single point with band energies, 6 runs: from 10 s (48 atoms, 6 k-points, bands at 1 k-point) to 4.3 min (144 atoms, 4 k-points, bands at 14 k-points, cell with vacuum) on 16 vCPUs (AMD EPYC), summing to 14 min.", "HSE06 single point with band energies (48 atoms, 6 k-points, bands at 2 k-points): 35 s on 32 vCPUs (AMD EPYC).", "HSE06 single point, 3 runs (cell with vacuum): from 78 s (48 atoms, 4 k-points) to 2.5 min (96 atoms, 2 k-points) on 16 vCPUs (AMD EPYC), summing to 6.2 min.", "Together these used 17 vCPU-hours.", "These runs were for 4 cuts of its faces together."]}}